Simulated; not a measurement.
{"formula": "C9H10NO12Pr", "space_group": "P-1", "property": "relaxed structure and formation energy", "method": {"name": "r²SCAN+rVV10", "program": "our DFT code", "known_error": "On molecular and organic crystals with hydrogen in our tests, none with a Hubbard U, it put 14 formation energies 0.1 eV per atom below their measured enthalpies, and made volumes 5% too small, on average. Its competing phases and elements may have used any of our builds. Put on one zero, their energies agreed within 0.13 meV per atom in nine of ten, but about one magnetic run in fifty ended in another state."}, "notes": ["The hull is built from a list of measured and predicted phases of these elements, in the same method. Most of those were relaxed by a learned potential and then loosely by DFT, which in a few left the potential's cell as it was.", "The formation energy leaves out zero-point energy, which matters with so much hydrogen.", "An organic compound can lie far above the hull and still keep, since its bonds change only over high barriers.", "The groups are judged by their atoms' distances, and leave out bonds to metals.", "A label such as H1 counts that element's sites, in the structure's order.", "Our list of phases has no other structure of this formula, so none was compared.", "Pr is calculated as trivalent, with its 4f electrons held in the core, so their moment and levels are left out. Its PAW file is pslibrary's, regenerated with an added f projector that was set by agreement with VASP.", "Holding 4f in the core leaves false steps in formation energy from one lanthanide to the next. In our tests against measurement, and relative to La₂O₃, the sesquioxides in plain r²SCAN are bound too weakly by 0.4 eV for each Pr, 0.25 for Nd and 0.1 for Sm, and too strongly by up to 0.1 for Tb to Er and 0.2 for Tm. Gd's and Lu's, with 4f in the valence, are 0.15 and 0.2 too weak on that scale. The steps are smaller in alloys. The energy above the hull mostly cancels these steps. A frozen 4f shell overstates the lanthanides' contraction. In our r²SCAN tests against measured cells, insulators' volumes were typically 2% too large with Pr or Nd and 1 to 2% too small with Dy to Tm, against 0.5% too large with Y, La or Lu. Pr's filled 4f level can really lie above the anions' bands, and narrow the gap greatly. Pr₂O₃'s measured optical gap is 3.9 eV (quoted by Boust et al., arXiv:2110.00400), while in our test HSE06 gave 5.3 with Pr's 4f shell frozen.", "The gap in r²SCAN+rVV10 is usually too narrow, unless a real 4f level lies inside it."], "structure": {"cell": {"a": 8.209, "b": 8.991, "c": 9.444, "alpha": 97.12, "beta": 115.68, "gamma": 94.09}, "sites": [["N", "2i", 0.2253, 0.0802, 0.4716], ["H", "2i", 0.0837, 0.7336, 0.0548], ["H", "2i", 0.0962, 0.3181, 0.9404], ["H", "2i", 0.1132, 0.5078, 0.6779], ["H", "2i", 0.2278, 0.5988, 0.8515], ["H", "2i", 0.3223, 0.7612, 0.7183], ["H", "2i", 0.3187, 0.0693, 0.0739], ["H", "2i", 0.3939, 0.7149, 0.0998], ["H", "2i", 0.4012, 0.4763, 0.1504], ["H", "2i", 0.4846, 0.4979, 0.331], ["H", "2i", 0.4573, 0.3441, 0.9421], ["Pr", "2i", 0.1714, 0.3028, 0.3052], ["C", "2i", 0.1705, 0.2518, 0.6577], ["C", "2i", 0.2157, 0.0996, 0.6094], ["C", "2i", 0.2241, 0.9931, 0.8512], ["C", "2i", 0.2508, 0.9861, 0.7035], ["C", "2i", 0.2724, 0.9529, 0.4208], ["C", "2i", 0.2878, 0.9488, 0.2679], ["C", "2i", 0.2972, 0.8523, 0.6499], ["C", "2i", 0.3097, 0.8338, 0.5066], ["C", "2i", 0.3532, 0.6836, 0.4515], ["O", "2i", 0.0422, 0.312, 0.0138], ["O", "2i", 0.0921, 0.9144, 0.8463], ["O", "2i", 0.1218, 0.6, 0.7498], ["O", "2i", 0.1739, 0.2784, 0.7915], ["O", "2i", 0.1385, 0.3426, 0.5593], ["O", "2i", 0.2226, 0.5791, 0.3929], ["O", "2i", 0.2847, 0.0739, 0.2176], ["O", "2i", 0.3052, 0.8261, 0.2027], ["O", "2i", 0.3498, 0.0758, 0.9797], ["O", "2i", 0.4193, 0.6279, 0.043], ["O", "2i", 0.4201, 0.4187, 0.2365], ["O", "2i", 0.4854, 0.33, 0.5247]], "relaxed_in": "r²SCAN+rVV10", "before_relaxation": {"source": "a measured one from the Crystallography Open Database", "space_group": "P-1", "cell": {"a": 8.486, "b": 8.961, "c": 9.437, "alpha": 95.53, "beta": 115.45, "gamma": 95.45}, "sites": [["N", "2i", 0.225, 0.0748, 0.4657], ["H", "2i", 0.0458, 0.7299, 0.0282], ["H", "2i", 0.102, 0.3337, 0.9519], ["H", "2i", 0.1041, 0.5161, 0.6954], ["H", "2i", 0.1847, 0.6035, 0.8499], ["H", "2i", 0.3172, 0.7653, 0.7108], ["H", "2i", 0.3241, 0.0513, 0.0495], ["H", "2i", 0.3773, 0.7106, 0.0789], ["H", "2i", 0.4001, 0.4691, 0.1476], ["H", "2i", 0.4765, 0.4895, 0.3124], ["H", "2i", 0.4809, 0.3127, 0.9545], ["Pr", "2i", 0.1797, 0.3037, 0.3055], ["C", "2i", 0.1539, 0.2366, 0.6426], ["C", "2i", 0.21, 0.0899, 0.6023], ["C", "2i", 0.2137, 0.9817, 0.8431], ["C", "2i", 0.2431, 0.9741, 0.6958], ["C", "2i", 0.2768, 0.9505, 0.4202], ["C", "2i", 0.2915, 0.9499, 0.2662], ["C", "2i", 0.2945, 0.8447, 0.6481], ["C", "2i", 0.3134, 0.8302, 0.5074], ["C", "2i", 0.3614, 0.6837, 0.4552], ["O", "2i", 0.0518, 0.3297, 0.013], ["O", "2i", 0.0872, 0.9029, 0.8414], ["O", "2i", 0.0959, 0.585, 0.7597], ["O", "2i", 0.1285, 0.2517, 0.7628], ["O", "2i", 0.1389, 0.3333, 0.5492], ["O", "2i", 0.2357, 0.5757, 0.3916], ["O", "2i", 0.2788, 0.0764, 0.212], ["O", "2i", 0.3146, 0.8319, 0.2057], ["O", "2i", 0.3369, 0.0686, 0.9688], ["O", "2i", 0.4149, 0.6516, 0.0281], ["O", "2i", 0.4217, 0.4252, 0.2283], ["O", "2i", 0.4801, 0.3246, 0.5165]]}}, "values": {"formation_energy_eV_per_atom": -1.073, "energy_above_hull_meV_per_atom": 105, "band_gap_eV": 3.36, "gap_is_direct": false, "least_direct_gap_eV": 3.38, "density_g_per_cm3": 2.5, "volume_Å3_per_atom": 9.35, "magnetic_order_without_4f_moments": "none", "covalent_groups_of_non_metals_per_formula_unit": {"C9H2NO8": 1, "H2O": 4}, "dimensions_of_bonding": 2, "is_polar": false, "nearest_neighbours_Å": {"H–O": 0.97, "H–C": 1.08, "C–O": 1.23, "N–C": 1.33, "C–C": 1.39, "Pr–O": 2.46}, "neighbours": {"N": "2 C at 1.33 Å (121° apart) and 1 Pr at 2.64 Å", "H1, H2, H3, H4, H8 and H9": "1 O at 0.97 to 0.98 Å, facing 1 O at 1.78 to 1.86 Å (O–H···O 157 to 172°)", "H5": "1 C at 1.08 Å", "H6": "1 O at 1.03 Å, facing 1 O at 1.50 Å (O–H···O 175°)", "H7": "1 O at 0.98 Å, facing 1 O at 1.72 Å (O–H···O 163°)", "H10": "1 O at 0.97 Å, facing 1 O at 2.12 Å (O–H···O 151°)", "Pr": "8 O at 2.46 to 2.59 Å and 1 N at 2.64 Å", "C1, C3, C6 and C9": "2 O at 1.23 to 1.29 Å (124 to 126° apart) and 1 C at 1.50 to 1.51 Å", "C2 and C5": "1 N at 1.33 Å and 2 C at 1.39 to 1.51 Å", "C4 and C8": "3 C at 1.39 to 1.51 Å", "C7": "1 H at 1.08 Å and 2 C at 1.39 Å (C–C–C 120°)", "O1, O3 and O11": "2 H at 0.97 to 0.98 Å (101 to 106° apart) and 1 Pr at 2.48 to 2.59 Å", "O2, O5, O6, O7 and O12": "1 C at 1.23 to 1.27 Å and 1 Pr at 2.46 to 2.56 Å", "O4 and O8": "1 C at 1.24 Å", "O9": "1 H at 1.03 Å and 1 C at 1.29 Å", "O10": "2 H at 0.97 and 0.98 Å (105° apart)"}, "lowest_mixture_of_other_formulas": [{"formula": "NH4HCO3", "space_group": "Pccn", "share_of_atoms": 0.303, "formation_energy_eV_per_atom": -0.965, "structure_is_from": "the Materials Project"}, {"formula": "H2O", "space_group": "R-3", "share_of_atoms": 0.227, "formation_energy_eV_per_atom": -1.067, "structure_is_from": "the Materials Project"}, {"formula": "Pr2(CO3)3", "space_group": "I2_13", "share_of_atoms": 0.212, "formation_energy_eV_per_atom": -2.436, "structure_is_by_analogy": true}, {"formula": "C", "share_of_atoms": 0.167}, {"formula": "CO2", "space_group": "Pa-3", "share_of_atoms": 0.091, "formation_energy_eV_per_atom": -1.384, "structure_is_from": "the Materials Project"}], "energy_above_that_mixture_meV_per_atom": 105}, "measured": ["Measured at 113 K: a = 8.486 Å, b = 8.961 Å, c = 9.437 Å, α = 95.53°, β = 115.45° and γ = 95.45° (Yang et al., CrystEngComm, 2011; COD 7210475). The relaxed volume is 3.2% smaller. In the measured cell, the relaxed fractional coordinates put the farthest atom 0.40 Å from its measured place."], "notes_on_the_results": {"notes": ["DFT reaches this structure both by itself and after a learned potential has taken the relaxation's first steps. No distortion of lower symmetry was looked for, except any that an order of spins or orbitals brings, so the crystal may be unstable against one.", "The strongest bonds, judged by their lengths, form layers and separate H₂O groups, and the shortest contact between those is H–O at 1.50 Å. That joins two of one kind of part, and not parts of different kinds. Between atoms other than H it is O–O at 2.53 Å.", "The formation energy is relative to N₂ molecules, H₂ molecules, double hcp Pr, graphite and O₂ molecules.", "No moments survive from a start with parallel spins.", "The band gap is indirect, from the zone-boundary point k = (0, 0, 0.5) to the zone-boundary point k = (0.5, 0, −0.5). The least direct gap lies at the zone-boundary point k = (0.5, 0, −0.5). Here k is in the reciprocal axes of the conventional cell."]}, "run_times": {"relaxation_and_ground_state": ["The learned potential PET-OMat, first guess at the structure, which DFT may not use (66 atoms): 23 s on 4 vCPUs (Intel Xeon).", "Our DFT code, r²SCAN+rVV10 single point, 2 runs (66 atoms, 18 k-points, spin-polarised): 20 to 21 s each on 16 vCPUs (AMD EPYC).", "Our DFT code, r²SCAN+rVV10 relaxation, 3 runs (66 atoms): from 29 s (12 k-points, 10 steps) to 51 s (18 k-points, 13 steps) on 16 vCPUs (AMD EPYC), summing to 1.9 min.", "Our DFT code, r²SCAN+rVV10 single point with band energies, 2 runs (66 atoms, 18 k-points): 21 s (bands at 31 k-points) and 35 s (bands at 78 k-points) on 16 vCPUs (AMD EPYC).", "Together these used 58 vCPU-minutes."]}}